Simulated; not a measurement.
{"formula": "ZrSiTe", "space_group": "P4/nmm", "property": "shifts of the vibrations at Γ with pressure", "method": {"name": "harmonic modes at Γ, from force constants by displacements in r²SCAN+rVV10, in cells with 2% less and more volume, with the shape and atoms relaxed", "program": "The DFT code, with our own scripts for the modes and their slopes", "known_error": "In our only test on a metal, Sb, the slope was nearly twice the measured one, while in 14 insulators without moments, half of 62 measured slopes, all under 10 cm⁻¹ per GPa, were met within 0.4."}, "notes": ["A Grüneisen parameter is −d ln ν/d ln V, and a slope is that times the frequency over the bulk modulus, both at zero pressure and 0 K.", "In our tests, two codes' Grüneisen parameters differed by up to 0.15 for lines above 170 cm⁻¹, and mostly by up to 0.4 for those from 90 to 150, and none under 90 was compared. For a line near 90 cm⁻¹ that pressure softens fast, they were −5.9 and −4.4.", "In our tests on 20 non-magnetic metals in r²SCAN, 1.5 times the k-points along each axis changed the highest line's Grüneisen parameter by 3% or less in 18, and by 10 and 14% in the other two.", "The k-points can move a metal's low modes far: in our tests a denser mesh raised one by half in one metal, and made a large imaginary one real in another.", "The values leave out spin–orbit coupling."], "caution": "Some of these results are doubtful; see the notes after them.", "values": {"highest_mode_slope_cm-1_per_GPa": 4.7, "highest_mode_gruneisen_parameter": 0.5, "least_gruneisen_parameter_of_modes_from_50_cm-1": -0.1, "modes": [{"frequency_cm-1": 74, "symmetry": "Eg", "allowed_in": "Raman", "gruneisen_parameter": 2.1, "slope_cm-1_per_GPa": 4.3, "kinetic_energy_and_motion": "Te 72%, Zr 28%"}, {"frequency_cm-1": 105, "symmetry": "A1g", "allowed_in": "Raman", "gruneisen_parameter": 2.3, "slope_cm-1_per_GPa": 6.7, "kinetic_energy_and_motion": "Te 89%"}, {"frequency_cm-1": 148, "symmetry": "A2u", "allowed_in": "infrared", "gruneisen_parameter": -0.1, "slope_cm-1_per_GPa": -0.6, "kinetic_energy_and_motion": "Te 48%, Zr 39%; stretches Zr–Te"}, {"frequency_cm-1": 150, "symmetry": "Eu", "allowed_in": "infrared", "gruneisen_parameter": 0.8, "slope_cm-1_per_GPa": 3.4, "kinetic_energy_and_motion": "Si 50%, Te 38%; stretches Zr–Te"}, {"frequency_cm-1": 199, "symmetry": "Eg", "allowed_in": "Raman", "gruneisen_parameter": 1.17, "slope_cm-1_per_GPa": 6.5, "kinetic_energy_and_motion": "Zr 72%, Te 28%; stretches Zr–Te"}, {"frequency_cm-1": 219, "symmetry": "Eu", "allowed_in": "infrared", "gruneisen_parameter": 0.79, "slope_cm-1_per_GPa": 4.8, "kinetic_energy_and_motion": "Zr 51%, Si 39%; stretches Zr–Te and Zr–Si"}, {"frequency_cm-1": 231, "symmetry": "A1g", "allowed_in": "Raman", "gruneisen_parameter": 0.3, "slope_cm-1_per_GPa": 1.9, "kinetic_energy_and_motion": "Zr 89%; stretches Zr–Te and Zr–Si"}, {"frequency_cm-1": 252, "symmetry": "Eg", "allowed_in": "Raman", "gruneisen_parameter": 0.93, "slope_cm-1_per_GPa": 6.5, "kinetic_energy_and_motion": "Si 100%; stretches Zr–Si"}, {"frequency_cm-1": 306, "symmetry": "B1g", "allowed_in": "Raman", "gruneisen_parameter": 0.35, "slope_cm-1_per_GPa": 3.0, "kinetic_energy_and_motion": "Si 100%; stretches Zr–Si"}, {"frequency_cm-1": 334, "symmetry": "A2u", "allowed_in": "infrared", "gruneisen_parameter": 0.5, "slope_cm-1_per_GPa": 4.7, "kinetic_energy_and_motion": "Si 76%, Zr 24%; stretches Zr–Si"}], "bulk_modulus_GPa": 36, "percent_change_of_axes_for_1_percent_of_volume": {"a": 0.03, "c": 0.95}}, "measured": ["Measured: bulk modulus 40.9 GPa (single crystal, high-pressure single-crystal X-ray diffraction)."], "structure": {"origin_choice": 2, "cell": {"a": 3.683, "c": 9.877}, "sites": [["Zr", "2c", 0.25, 0.25, 0.2156], ["Si", "2a", 0.75, 0.25, 0], ["Te", "2c", 0.25, 0.25, 0.6485]], "relaxed_in": "r²SCAN+rVV10", "starting_structure": "a measured one from the Crystallography Open Database"}, "ground_state": {"method": "r²SCAN+rVV10", "program": "dft", "energy_above_hull_meV_per_atom": 0, "magnetic_order": "none"}, "notes_on_the_results": {"notes": ["If it's really a metal, free electrons largely hide the infrared lines.", "A separate calculation of its harmonic spectrum, by frozen waves, found no imaginary mode at its own wavevectors."]}, "run_times": {"this_property": ["r²SCAN+rVV10 relaxation in a fixed cell, 7 runs (6 atoms, 726 k-points): from 7 s (1 step) to 12 s (4 steps) on 16 vCPUs (AMD EPYC), summing to 64 s.", "r²SCAN+rVV10 finite-difference Γ-point phonons with their ground state, 3 runs (6 atoms, 726 k-points): 74 to 81 s each on 16 vCPUs (AMD EPYC), summing to 3.8 min.", "Together these used 78 vCPU-minutes."]}}